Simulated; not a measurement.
{"step": "TaCl2* → TaCl* + Cl*", "face": "TaSi₂(10-12)", "about": "Part of a network of reactions for the thermal atomic layer deposition of TaSi2 on itself. The slab was cut from the crystal at rev-vdW-DF2's lattice (a = 4.800, c = 6.586 Å), and is 7.6 Å thick, with its lowest 52% of atoms held and Si outermost. In rev-vdW-DF2 it had the lowest surface energy of 24 endings of 6 low-index faces that aren't polar, each in its smallest cell, at chemical potentials midway between those of the film's equilibria with its two neighbouring solids. In rev-vdW-DF2's tests of this slab with Cl, CO and an adatom, a finer k-mesh than the energies' moved an energy of adsorption by up to 0.009 eV (0.6%), a wider cell (where the site was the same) by 0.01 eV (0.7%), and more held layers by 0.06 eV (3.8%), where the percentages are of those energies' mean size.", "method": "Plane-wave PAW DFT in our DFT code. rev-vdW-DF2 made the structures and vibrations, from starts that learned potentials proposed, and r²SCAN+rVV10, optB88-vdW and RPBE are single points on those structures. optB88-vdW is close kin to rev-vdW-DF2, so their agreement shows little, and RPBE has no dispersion, so it binds large fragments too weakly. A star marks what is adsorbed. Each fragment is alone in its cell on a clean face, where a film that grows is crowded and rough. Energies are electronic, with no zero-point energy unless they say so. The slab is Ta27Si60, with its lowest 45 atoms held, in a cell of 1.53 nm² by 25 Å, with a dipole correction. Its k-mesh is 2×2 shifted for structures and 3×3 shifted for energies, which are extrapolated from a Gaussian smearing of 0.2 eV. Each energy had a search for lower electronic states. rev-vdW-DF2's also tested for a magnet, and the other methods have spin only where it found one. Wavenumbers are with the slab held still, so by the reduced mass the stretch of a bond to one of its atoms is too low, by up to about half where that atom is much the lighter. Reactants and products are each at their lowest found, and apart, from runs that aren't among those timed here. Atoms count as bonded within 1.22 times the sum of their covalent radii plus 0.1 Å, and hollows of different stacking aren't told apart.", "search": "The learned potential PET-MAD began 18 scans and 40 guesses with the bonds half made, and refined the lowest, which it also tried at 24 other places. Another learned potential climbed from 32 copies of the lowest tops. DFT tried 4 of the lowest paths, and a lower one may exist. Moves between sites and conformers are taken to be faster than the step. One calculator jumped between all these structures, which is the likely cause of any warning on its trajectory's energy.", "known_errors": ["Against 15 barriers of small molecules on Ru, Rh, Ir and NiAl, derived from measurements (three are those of functionals that match molecular beams, one of them RPBE), the mean absolute error was 0.41 eV (46% of the mean size) in rev-vdW-DF2, 0.50 (55%) in r²SCAN+rVV10, 0.35 (39%) in optB88-vdW and 0.16 (18%) in RPBE. On average rev-vdW-DF2 put the 7 from the gas 0.56 eV (77%) too low, the 5 splittings on the surface 0.29 eV (31%) too low and the 3 recombinations 0.28 eV (22%) too high. In rev-vdW-DF2, 29 differences between them of over 0.2 eV (0.87 on average) were 58% off, and 86% had the right sign. So rev-vdW-DF2 missed our pass mark (0.2 eV and 25%, with differences under 50% off and 85% right in sign). RPBE met it. Trends between faces are barely tested. No measured case had a halogen, a precursor or a large ligand, or was on Mo or a silicide.", "In all 26 whole reactions that were checked against tabulated enthalpies (of metal halides, carbonyls and RuO₄), all four methods put the way from the gaseous precursor to the film too far uphill, by a mean 1.6 to 1.9 eV a molecule (47% to 57% of the mean size). Their spread doesn't show this error, and how it's shared among the steps is unknown.", "A random 162 steps were searched again on PET-MAD alone, about three times as hard and from another seed. In rev-vdW-DF2 its top was over 0.1 eV lower (about 14% of a typical barrier) in 24, and that much higher in 11. Only 10 of the lower ones were converged saddles that lead to the products, and those were at most 0.5 eV lower.", "As a test of the program alone, VASP made r²SCAN+rVV10 single points on the same structures for 1099 steps of smaller fragments without spin. Its barriers differed from our DFT code's by a mean 0.004 eV (0.6% of their mean size), and by at most 0.03."], "outcome": "The top is a saddle that was converged on DFT's forces, with a negative curvature along its mode. DFT relaxations from its two sides gave the structures before and after it. Those could stop at 0.05 eV/Å, so either may be a shelf and no true minimum.", "top_above_the_reactants_eV": {"rev-vdW-DF2": 0.22, "r²SCAN+rVV10": 0.2, "optB88-vdW": 0.2, "RPBE": 0.05, "range": "0.17 eV, 101% of their mean size (0.02 eV without RPBE)"}, "reaction_energy_eV": {"rev-vdW-DF2": -0.12, "r²SCAN+rVV10": -0.21, "optB88-vdW": -0.08, "RPBE": -0.16, "range": "0.13 eV, 91% of their mean size (0.13 eV without RPBE)", "signs": "agree"}, "rates": {"about": "By transition-state theory, at kT/h over the highest in free energy of the top and the two sides, with no tunnelling, diffusion or count of equivalent paths. Where two fragments meet, a constant is per site, and is to be multiplied by both coverages. The adsorbate's atoms vibrate harmonically on a rigid slab, with imaginary modes and those under 50 cm⁻¹ raised to that, which understates the entropy of what is loosely bound.", "°C": [200, 300, 400], "forward": {"rev-vdW-DF2_zero_point_change_to_the_top_eV": -0.01, "rev-vdW-DF2_prefactor_over_the_top_at_300_°C_per_s": "3.2e+12", "log10_rate_constant_per_s": {"rev-vdW-DF2": [10.3, 10.7, 11.0], "r²SCAN+rVV10": [10.5, 10.8, 11.1], "optB88-vdW": [10.4, 10.8, 11.1], "RPBE": [12.0, 12.1, 12.2], "range": [1.7, 1.4, 1.2], "range_without_RPBE": [0.2, 0.1, 0.1]}}, "backward": {"rev-vdW-DF2_zero_point_change_to_the_top_eV": -0.01, "rev-vdW-DF2_prefactor_over_the_top_at_300_°C_per_s": "3.6e+12", "log10_rate_constant_per_s": {"rev-vdW-DF2": [9.1, 9.7, 10.1], "r²SCAN+rVV10": [8.3, 9.0, 9.6], "optB88-vdW": [9.6, 10.1, 10.5], "RPBE": [10.4, 10.8, 11.1], "range": [2.1, 1.8, 1.5], "range_without_RPBE": [1.3, 1.1, 0.9]}}}, "in_rev-vdW-DF2": {"apart": {"TaCl2*": "Ta to 5 Si and 2 Ta; Cl to 1 Ta", "TaCl*": "Ta to 5 Si and 2 Ta", "Cl*": "Cl to 1 Si and 1 Ta"}, "along_the_path": {"before": {"eV_against_the_top_on_the_structures_mesh": -0.06, "parting_Ta1–Cl2_Å": 2.64, "bonded": "Ta to 5 Si and 2 Ta; Cl to 1 Si"}, "top": {"eV_against_the_top_on_the_structures_mesh": 0.0, "parting_Ta1–Cl2_Å": 3.23, "bonded": "Ta to 5 Si and 2 Ta; Cl to 1 Si"}, "after": {"eV_against_the_top_on_the_structures_mesh": -0.02, "parting_Ta1–Cl2_Å": 3.66, "bonded": "Ta to 5 Si and 2 Ta; Cl to 1 Si"}}, "at_the_top": {"bonds_to_the_slab_Å": {"Ta1–Si(s)": [2.52, 2.59, 2.65, 2.71, 2.83], "Ta1–Ta(s)": [3.12, 3.19], "Cl2–Si(s)": [2.15]}, "own_bonds_Å": {"Ta1–Cl3": 2.31}, "bader_charge_e": -0.12, "bader_charges_e": {"Ta1": 1.15, "Cl2": -0.71, "Cl3": -0.56}, "work_function_eV": {"clean": 4.94, "with_it": 5.22}, "d_band_centre_of_the_bonded_atoms_when_clean_eV": 0.62, "largest_move_of_a_slab_atom_Å": 0.36, "wavenumbers_cm-1": "27i 48 70 74 101 136 142 287 363", "structure_Å": "Ta1 0.00 0.00 0.92; Cl2 -0.24 -2.96 2.19; Cl3 0.25 0.46 3.16; Si(s) -0.20 0.03 -1.66; Ta(s) -2.56 -0.93 -0.75; Ta(s) 0.57 2.56 -0.77; Si(s) 1.59 -1.51 -0.66; Si(s) -0.72 -2.61 0.12; Si(s) 2.34 0.82 -0.02; Si(s) -1.84 1.49 0.07"}}, "run_times": ["a search for a fragment's poses with the learned potential PET-MAD (90 atoms): 541 s on 16 vCPUs (AMD EPYC).", "a search for a step's saddles with the learned potential PET-MAD (90 atoms): 587 s on 16 vCPUs (AMD EPYC).", "rev-vdW-DF2 search for a saddle and its ends in our DFT code, with the learned potential PET-MAD choosing the steps, 2 runs (90 atoms): 544 to 1,301 s each on 16 vCPUs (AMD EPYC).", "rev-vdW-DF2 relaxation of a slab in our DFT code (87 atoms): 36 s on 16 vCPUs (AMD EPYC).", "rev-vdW-DF2 single point on a slab in our DFT code, with a search for lower electronic states, 3 runs (87 to 90 atoms): 24 to 470 s each on 16 vCPUs (AMD EPYC).", "r²SCAN+rVV10 single point on a slab in our DFT code, with a search for lower electronic states, 2 runs (87 to 90 atoms): 135 to 259 s each on 16 vCPUs (AMD EPYC).", "optB88-vdW single point on a slab in our DFT code, with a search for lower electronic states, 2 runs (87 to 90 atoms): 43 to 109 s each on 16 vCPUs (AMD EPYC).", "RPBE single point on a slab in our DFT code, with a search for lower electronic states, 2 runs (87 to 90 atoms): 48 to 79 s each on 16 vCPUs (AMD EPYC).", "searches for saddles and their ends with a learned potential, and not DFT (90 atoms): 22 s on one shared H100.", "rev-vdW-DF2 force constants of an adsorbate by finite differences in our DFT code (90 atoms): 537 s on 16 vCPUs (AMD EPYC)."]}